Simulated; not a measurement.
{"formula": "CaSi2O5", "space_group": "C2/c", "property": "formation and cohesive energy", "units": {"formation energy": "eV per atom", "cohesive energy": "eV per atom"}, "notes": ["These energies are for 0 K, without zero-point motion, and without spin–orbit coupling unless their method names it.", "A method without structure_from relaxed the crystal itself. Its time sums all of its runs on this crystal, with any search of magnetic orders. A method with structure_from starts from that ground state, whose runs its time leaves out, and so does one with relaxed_again_from, which then relaxes the crystal by its own method. Runs on elements and free atoms, which many crystals share, are mostly left out too. Machines differ, so like runs' times can differ severalfold. K-points are counted before symmetry."], "calculated": {"the local density approximation": [{"method": "LDA", "program": "our DFT code", "notes": ["Its PAW files were made for PBE, and in tests two programs' LDA formation energies typically differed by 0.01 eV per atom, and by 0.02 in oxides."], "values": {"formation energy": -3.286}, "vCPU_hours": 0.12, "longest_run": "Our DFT code, LDA single point with band energies (16 atoms, 63 k-points, bands at 115 k-points): 26 s on 4 vCPUs (AMD EPYC)"}], "GGAs": [{"method": "BLYP", "program": "our DFT code", "values": {"formation energy": -2.882}, "vCPU_hours": 0.12, "longest_run": "Our DFT code, BLYP single point with band energies (16 atoms, 63 k-points, bands at 115 k-points): 25 s on 4 vCPUs (AMD EPYC)"}, {"method": "PBE", "program": "our DFT code", "values": {"formation energy": -2.834}, "vCPU_hours": 0.11, "longest_run": "Our DFT code, PBE single point with band energies (16 atoms, 63 k-points, bands at 115 k-points): 18 s on 4 vCPUs (AMD EPYC)"}, {"method": "PBEsol", "program": "our DFT code", "values": {"formation energy": -2.974}, "vCPU_hours": 0.12, "longest_run": "Our DFT code, PBEsol single point with band energies (16 atoms, 63 k-points, bands at 115 k-points): 25 s on 4 vCPUs (AMD EPYC)"}, {"method": "revPBE", "program": "our DFT code", "values": {"formation energy": -2.653}, "vCPU_hours": 0.13, "longest_run": "Our DFT code, revPBE single point with band energies (16 atoms, 63 k-points, bands at 115 k-points): 27 s on 4 vCPUs (AMD EPYC)"}, {"method": "RPBE", "program": "our DFT code", "values": {"formation energy": -2.631}, "vCPU_hours": 0.12, "longest_run": "Our DFT code, RPBE single point with band energies (16 atoms, 63 k-points, bands at 115 k-points): 29 s on 4 vCPUs (AMD EPYC)"}], "GGAs with dispersion forces": [{"method": "BEEF-vdW", "program": "VASP 6.6.1", "values": {"formation energy": -2.851}}, {"method": "optB86b-vdW", "program": "VASP 6.6.1", "values": {"formation energy": -3.04}}, {"method": "optB88-vdW", "program": "VASP 6.6.1", "values": {"formation energy": -3.092}}, {"method": "PBE+D3", "program": "our DFT code", "values": {"formation energy": -2.947}, "vCPU_hours": 0.09, "longest_run": "Our DFT code, PBE+D3 single point (16 atoms, 63 k-points, spin-polarised): 16 s on 4 vCPUs (AMD EPYC)"}, {"method": "rev-vdW-DF2", "program": "VASP 6.6.1", "values": {"formation energy": -3.025}}, {"method": "revPBE+D3", "program": "our DFT code", "values": {"formation energy": -2.876}, "vCPU_hours": 0.13, "longest_run": "Our DFT code, revPBE+D3 single point (16 atoms, 294 k-points): 25 s on 4 vCPUs (AMD EPYC)"}, {"method": "rVV10", "program": "VASP 6.6.1", "values": {"formation energy": -2.993}}, {"method": "vdW-DF-cx", "program": "VASP 6.6.1", "values": {"formation energy": -3.005}}, {"method": "vdW-DF2", "program": "VASP 6.6.1", "values": {"formation energy": -3.013}}, {"method": "vdW-DF3-opt2", "program": "VASP 6.6.1", "values": {"formation energy": -3.065}}], "meta-GGAs": [{"method": "LAK", "program": "VASP 6.6.1", "values": {"formation energy": -3.072}}, {"method": "MS2", "program": "VASP 6.6.1", "values": {"formation energy": -2.931}}, {"method": "revTPSS", "program": "VASP 6.6.1", "notes": ["In our tests this functional took one or more elements, which it isn't run on, to energies that seem too low by over 0.1 eV per atom. A compound could do the same."], "values": {"formation energy": -2.944}}, {"method": "r²SCAN", "program": "our DFT code", "values": {"formation energy": -3.12, "cohesive energy": 6.32}, "vCPU_hours": 0.16, "longest_run": "Our DFT code, r²SCAN single point (16 atoms, 294 k-points): 15 s on 16 vCPUs (Intel Xeon)"}, {"method": "r²SCAN", "program": "VASP 6.6.1", "values": {"formation energy": -3.116, "cohesive energy": 6.3}}, {"method": "r²SCAN+D3", "program": "our DFT code", "values": {"formation energy": -3.176}, "vCPU_hours": 0.21, "longest_run": "Our DFT code, r²SCAN+D3 single point (16 atoms, 294 k-points): 19 s on 16 vCPUs (AMD EPYC)"}, {"method": "r²SCAN+D4", "program": "our DFT code", "values": {"formation energy": -3.169}, "vCPU_hours": 0.33, "longest_run": "Our DFT code, r²SCAN+D4 single point (16 atoms, 294 k-points): 38 s on 16 vCPUs (Intel Xeon)"}, {"method": "r²SCAN+rVV10", "program": "our DFT code", "values": {"formation energy": -3.186, "cohesive energy": 6.45}, "vCPU_hours": 0.15, "longest_run": "Our DFT code, r²SCAN+rVV10 single point with band energies (16 atoms, 63 k-points, bands at 28 k-points): 16 s on 4 vCPUs (AMD EPYC)"}, {"method": "SCAN", "program": "VASP 6.6.1", "values": {"formation energy": -3.143}}], "hybrid functionals": [{"method": "B3LYP", "program": "our DFT code", "values": {"formation energy": -3.052}, "vCPU_hours": 0.44, "longest_run": "Our DFT code, B3LYP relaxation (16 atoms, 3×3×3 k-mesh, 6 steps): 29 s on 16 vCPUs (Intel Xeon)"}, {"method": "HSE06", "program": "our DFT code", "values": {"formation energy": -2.972}, "vCPU_hours": 0.4, "longest_run": "Our DFT code, HSE06 single point with band energies (16 atoms, 45 k-points, bands at 2 k-points): 24 s on 16 vCPUs (Intel Xeon)"}, {"method": "HSE06+D3", "program": "our DFT code", "values": {"formation energy": -3.091}, "vCPU_hours": 0.43, "longest_run": "Our DFT code, HSE06+D3 relaxation (16 atoms, 3×3×3 k-mesh, 6 steps): 43 s on 16 vCPUs (Intel Xeon)"}, {"method": "HSEsol", "program": "our DFT code", "values": {"formation energy": -3.095}, "vCPU_hours": 0.71, "longest_run": "Our DFT code, HSEsol relaxation (16 atoms, 3×3×3 k-mesh, 7 steps): 81 s on 16 vCPUs (AMD EPYC)"}, {"method": "PBE0", "program": "our DFT code", "values": {"formation energy": -2.984}, "vCPU_hours": 0.53, "longest_run": "Our DFT code, PBE0 relaxation (16 atoms, 3×3×3 k-mesh, 5 steps): 55 s on 16 vCPUs (Intel Xeon)"}, {"method": "r²SCAN0", "program": "our DFT code", "values": {"formation energy": -3.181}, "vCPU_hours": 0.38, "longest_run": "Our DFT code, r²SCAN0 relaxation (16 atoms, 3×3×3 k-mesh, 6 steps): 22 s on 16 vCPUs (Intel Xeon)"}, {"method": "r²SCANh", "program": "our DFT code", "values": {"formation energy": -3.146}, "vCPU_hours": 0.33, "longest_run": "Our DFT code, r²SCANh relaxation (16 atoms, 3×3×3 k-mesh, 5 steps): 18 s on 16 vCPUs (Intel Xeon)"}]}, "without_a_value": [{"methods": ["AM05 in VASP"], "why": "It ran, and gave no value of this that we count. Its report says: Elemental O couldn't be calculated in AM05, so there is no formation energy."}, {"methods": ["OFR2 in VASP"], "why": "Our set-up doesn't run it."}], "notes_on_the_results": {"notes": ["The starting structure is a guess that was made from an entry of the Crystallography Open Database, and that a learned potential may have relaxed, with 16 atoms in the primitive cell."]}}